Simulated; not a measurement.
{"formula": "SrZn4Ge3", "space_group": "P4/mmm", "property": "relaxed structure and formation energy", "method": {"name": "r²SCAN", "program": "dft", "known_error": "On alloys and other crystals with few anions or none in our tests, it missed measured formation enthalpies by 0.05 eV per atom and volumes by 1.5% on average. Its competing phases and elements may have used any of our builds. Put on one zero, their energies agreed within 0.13 meV per atom in nine of ten, but about one magnetic run in fifty ended in another state."}, "notes": ["A learned potential took the relaxation's first steps, and DFT finished it. No distortion of lower symmetry was looked for, except any that an order of spins or orbitals brings, so the crystal may be unstable against one.", "The hull is built from a list of measured and predicted phases of these elements, in the same method. Most of those were relaxed by a learned potential and then loosely by DFT, which in a few left the potential's cell as it was.", "The states at the Fermi level are averaged over about 0.1 eV.", "A label such as Ge1 counts that element's sites, in the structure's order.", "The formation energy is relative to fcc Sr (ferromagnetic in r²SCAN, unlike the real metal; the moments lower that metal by about 8 meV per Sr atom), hcp Zn and diamond Ge.", "Our list of phases has no other structure of this formula, so none was compared."], "structure": {"cell": {"a": 4.419, "c": 7.885}, "sites": [["Sr", "1a", 0, 0, 0], ["Zn", "4i", 0, 0.5, 0.3239], ["Ge", "1b", 0, 0, 0.5], ["Ge", "2h", 0.5, 0.5, 0.1594]], "relaxed_in": "r²SCAN", "before_relaxation": {"source": "a calculated one from the Alexandria database", "space_group": "P4/mmm", "cell": {"a": 4.496, "c": 7.93}, "sites": [["Sr", "1a", 0, 0, 0], ["Zn", "4i", 0, 0.5, 0.3248], ["Ge", "1b", 0, 0, 0.5], ["Ge", "2h", 0.5, 0.5, 0.159]]}}, "values": {"formation_energy_eV_per_atom": -0.243, "energy_above_hull_meV_per_atom": 42, "cohesive_energy_eV_per_atom": 2.66, "band_gap_eV": 0.0, "states_at_fermi_level_per_eV_per_atom": 0.21, "unenhanced_sommerfeld_coefficient_mJ_per_K2_per_mol_of_atoms": 0.49, "density_g_per_cm3": 6.12, "volume_Å3_per_atom": 19.24, "magnetic_order": "none", "dimensions_of_bonding": 3, "is_polar": false, "nearest_neighbours_Å": {"Ge–Ge": 2.51, "Zn–Ge": 2.56, "Sr–Ge": 3.37}, "neighbours": {"Sr": "8 Ge at 3.37 Å and 8 Zn at 3.38 Å [2 more Ge at 3.94 Å]", "Zn": "4 Ge (2 at 2.56 and 2 at 2.61 Å), 5 Zn (1 at 2.78 and 4 at 3.12 Å) and 2 Sr at 3.38 Å", "Ge1": "8 Zn at 2.61 Å [cube]", "Ge2": "1 Ge at 2.51 Å, 4 Zn at 2.56 Å and 4 Sr at 3.37 Å"}, "lowest_mixture_of_other_formulas": [{"formula": "SrZn2Ge2", "space_group": "P4/nmm", "share_of_atoms": 0.509, "formation_energy_eV_per_atom": -0.422, "structure_is_by_analogy": true}, {"formula": "Sr4Zn51", "space_group": "R-3", "share_of_atoms": 0.32, "formation_energy_eV_per_atom": -0.219, "structure_is_from": "the Materials Project"}, {"formula": "Ge", "share_of_atoms": 0.172}], "energy_above_that_mixture_meV_per_atom": 42}, "notes_on_the_results": {"notes": ["The relaxed crystal is itself among the listed phases, one from Alexandria.", "No lower state came from starting with parallel spins.", "Its electrons could fill whole bands, but these overlap the next by at least 0.84 eV."]}, "run_times": {"relaxation_and_ground_state": ["The learned potential PET-MAD, first guess at the structure, which DFT may not use (8 atoms): 13 s on 4 vCPUs (Intel Xeon).", "r²SCAN single point, 5 runs (8 atoms): from 6 s (192 k-points, light settings) to 10 s (192 k-points, spin-polarised, light settings) on 4 vCPUs (AMD EPYC), summing to 43 s.", "r²SCAN relaxation (8 atoms, 294 k-points, 6 steps): 16 s on 4 vCPUs (AMD EPYC).", "r²SCAN single point with band energies, 2 runs (8 atoms, 294 k-points): 6 s (bands at 160 k-points) and 9 s (bands at 460 k-points) on 16 vCPUs (AMD EPYC).", "r²SCAN single point with band energies, 2 runs (8 atoms, 294 k-points): 12 s (bands at 52 k-points) and 13 s (bands at 61 k-points) on 4 vCPUs (AMD EPYC).", "Together these used 10 vCPU-minutes."]}}